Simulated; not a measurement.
{"formula": "ZnZr(SO4)3", "space_group": "R3c", "property": "infrared spectrum", "method": {"name": "r²SCAN, from the harmonic vibrations at Γ and the Born charges", "program": "dft", "known_error": "In our tests of r²SCAN on 200 measured infrared and Raman lines of 41 crystals, half of the frequencies were within 1.6% and nine in ten within 7%, soft ones worst, but no intensity was compared with a measurement."}, "notes": ["By symmetry, the optical modes are 16A1 + 33E, seen in both Raman and infrared spectra; and 17A2, seen in neither.", "Only a few kinds of bond are examined in naming a mode's motion, so it may also stretch others.", "The lines are at their harmonic, transverse frequencies, and a negative one is imaginary. Stability away from Γ wasn't calculated. Intensities are areas, averaged over directions and for a mole of the formula as it's written. A relative one has the largest as 100, and is null where symmetry forbids the line. Brackets give the direction of the field that is absorbed. Only the main shares of the kinetic energy are given.", "The remaining notes are on the crystal's structure and ground state.", "The gap in r²SCAN is typically 20 to 30% too narrow, by our tests."], "caution": "Some of these results are doubtful; see the notes after them.", "structure": {"cell": {"a": 8.74, "c": 22.583}, "sites": [["Zn", "6a", 0, 0, 0.0005], ["Zr", "6a", 0, 0, 0.2105], ["S", "18b", 0.0121, 0.2945, 0.1021], ["O", "18b", 0.0285, 0.2083, 0.7615], ["O", "18b", 0.0384, 0.2132, 0.0501], ["O", "18b", 0.1534, 0.4644, 0.8222], ["O", "18b", 0.1598, 0.4693, 0.112]], "relaxed_in": "r²SCAN", "starting_structure": "a calculated one from the Materials Project"}, "values": {"infrared_active_lines": 49, "strongest_line_cm-1": null, "as_calculated_for_the_unstable_structure": {"strongest_line_cm-1": 955, "its_intensity_km_per_mol": 4748, "total_intensity_km_per_mol": 17095, "highest_polar_longitudinal_frequency_cm-1": 1324, "lines": [{"frequency_cm-1": -53, "symmetry": "A2", "relative_intensity": null, "raman_active": false, "kinetic_energy": "O 99%", "motion": "turns SO₄ groups"}, {"frequency_cm-1": -24, "symmetry": "E (⊥ c)", "relative_intensity": 0, "raman_active": true, "kinetic_energy": "O 91%", "motion": "turns SO₄ groups"}, {"frequency_cm-1": 68, "symmetry": "E (⊥ c)", "relative_intensity": 0, "raman_active": true, "kinetic_energy": "O 86%", "motion": "turns SO₄ groups"}, {"frequency_cm-1": 83, "symmetry": "A1 (∥ c)", "relative_intensity": 0, "raman_active": true, "kinetic_energy": "O 70%, Zn 21%", "motion": "turns SO₄ groups"}, {"frequency_cm-1": 90, "symmetry": "E (⊥ c)", "relative_intensity": 0, "raman_active": true, "kinetic_energy": "O 87%", "motion": "turns SO₄ groups"}, {"frequency_cm-1": 101, "symmetry": "E (⊥ c)", "relative_intensity": 0, "raman_active": true, "kinetic_energy": "O 50%, Zn 25%, S 20%", "motion": "shifts SO₄ groups"}, {"frequency_cm-1": 106, "symmetry": "A1 (∥ c)", "relative_intensity": 0, "raman_active": true, "kinetic_energy": "O 88%", "motion": "turns SO₄ groups"}, {"frequency_cm-1": 115, "symmetry": "A2", "relative_intensity": null, "raman_active": false, "kinetic_energy": "O 81%", "motion": "turns SO₄ groups"}, {"frequency_cm-1": 118, "symmetry": "E (⊥ c)", "relative_intensity": 0, "raman_active": true, "kinetic_energy": "O 53%, Zn 21%, S 20%", "motion": "shifts SO₄ groups"}, {"frequency_cm-1": 121, "symmetry": "A2", "relative_intensity": null, "raman_active": false, "kinetic_energy": "O 44%, S 24%, Zn 24%", "motion": "shifts SO₄ groups"}, {"frequency_cm-1": 125, "symmetry": "A1 (∥ c)", "relative_intensity": 0, "raman_active": true, "kinetic_energy": "O 55%, S 20%"}, {"frequency_cm-1": 129, "symmetry": "E (⊥ c)", "relative_intensity": 1, "raman_active": true, "kinetic_energy": "O 70%"}, {"frequency_cm-1": 135, "symmetry": "A1 (∥ c)", "relative_intensity": 0, "raman_active": true, "kinetic_energy": "O 68%, S 22%", "motion": "shifts SO₄ groups"}, {"frequency_cm-1": 148, "symmetry": "E (⊥ c)", "relative_intensity": 0, "raman_active": true, "kinetic_energy": "O 68%"}, {"frequency_cm-1": 157, "symmetry": "E (⊥ c)", "relative_intensity": 0, "raman_active": true, "kinetic_energy": "O 74%"}, {"frequency_cm-1": 169, "symmetry": "A2", "relative_intensity": null, "raman_active": false, "kinetic_energy": "O 87%", "motion": "turns SO₄ groups"}, {"frequency_cm-1": 175, "symmetry": "A2", "relative_intensity": null, "raman_active": false, "kinetic_energy": "Zn 55%, O 35%"}, {"frequency_cm-1": 176, "symmetry": "E (⊥ c)", "relative_intensity": 0, "raman_active": true, "kinetic_energy": "O 47%, Zn 45%"}, {"frequency_cm-1": 180, "symmetry": "E (⊥ c)", "relative_intensity": 3, "raman_active": true, "kinetic_energy": "O 80%"}, {"frequency_cm-1": 184, "symmetry": "A1 (∥ c)", "relative_intensity": 4, "raman_active": true, "kinetic_energy": "O 72%, Zr 15%"}, {"frequency_cm-1": 187, "symmetry": "E (⊥ c)", "relative_intensity": 5, "raman_active": true, "kinetic_energy": "O 65%, Zn 20%"}, {"frequency_cm-1": 241, "symmetry": "A2", "relative_intensity": null, "raman_active": false, "kinetic_energy": "O 66%, S 19%", "motion": "shifts SO₄ groups"}, {"frequency_cm-1": 248, "symmetry": "E (⊥ c)", "relative_intensity": 8, "raman_active": true, "kinetic_energy": "O 51%, Zn 23%, Zr 19%"}, {"frequency_cm-1": 249, "symmetry": "A1 (∥ c)", "relative_intensity": 0, "raman_active": true, "kinetic_energy": "O 60%, Zn 30%", "motion": "stretches Zn–O"}, {"frequency_cm-1": 252, "symmetry": "E (⊥ c)", "relative_intensity": 2, "raman_active": true, "kinetic_energy": "O 65%, Zr 17%"}, {"frequency_cm-1": 267, "symmetry": "A2", "relative_intensity": null, "raman_active": false, "kinetic_energy": "Zr 60%, O 26%"}, {"frequency_cm-1": 276, "symmetry": "E (⊥ c)", "relative_intensity": 11, "raman_active": true, "kinetic_energy": "O 47%, Zr 45%"}, {"frequency_cm-1": 283, "symmetry": "A1 (∥ c)", "relative_intensity": 18, "raman_active": true, "kinetic_energy": "O 67%, Zr 30%"}, {"frequency_cm-1": 296, "symmetry": "E (⊥ c)", "relative_intensity": 21, "raman_active": true, "kinetic_energy": "O 68%, Zr 24%"}, {"frequency_cm-1": 317, "symmetry": "A2", "relative_intensity": null, "raman_active": false, "kinetic_energy": "O 81%, S 19%", "motion": "shifts SO₄ groups"}, {"frequency_cm-1": 412, "symmetry": "E (⊥ c)", "relative_intensity": 1, "raman_active": true, "kinetic_energy": "O 99%", "motion": "bends SO₄ groups"}, {"frequency_cm-1": 429, "symmetry": "E (⊥ c)", "relative_intensity": 0, "raman_active": true, "kinetic_energy": "O 99%", "motion": "bends SO₄ groups"}, {"frequency_cm-1": 434, "symmetry": "E (⊥ c)", "relative_intensity": 0, "raman_active": true, "kinetic_energy": "O 99%", "motion": "bends SO₄ groups"}, {"frequency_cm-1": 438, "symmetry": "A1 (∥ c)", "relative_intensity": 0, "raman_active": true, "kinetic_energy": "O 98%", "motion": "bends SO₄ groups"}, {"frequency_cm-1": 438, "symmetry": "A2", "relative_intensity": null, "raman_active": false, "kinetic_energy": "O 97%", "motion": "bends SO₄ groups"}, {"frequency_cm-1": 441, "symmetry": "A1 (∥ c)", "relative_intensity": 0, "raman_active": true, "kinetic_energy": "O 99%", "motion": "bends SO₄ groups"}, {"frequency_cm-1": 443, "symmetry": "A2", "relative_intensity": null, "raman_active": false, "kinetic_energy": "O 97%", "motion": "bends SO₄ groups"}, {"frequency_cm-1": 447, "symmetry": "E (⊥ c)", "relative_intensity": 0, "raman_active": true, "kinetic_energy": "O 99%", "motion": "bends SO₄ groups"}, {"frequency_cm-1": 569, "symmetry": "E (⊥ c)", "relative_intensity": 0, "raman_active": true, "kinetic_energy": "O 74%, S 26%", "motion": "bends SO₄ groups"}, {"frequency_cm-1": 578, "symmetry": "A1 (∥ c)", "relative_intensity": 1, "raman_active": true, "kinetic_energy": "O 71%, S 28%", "motion": "bends SO₄ groups"}, {"frequency_cm-1": 582, "symmetry": "E (⊥ c)", "relative_intensity": 3, "raman_active": true, "kinetic_energy": "O 74%, S 25%", "motion": "bends SO₄ groups"}, {"frequency_cm-1": 590, "symmetry": "A2", "relative_intensity": null, "raman_active": false, "kinetic_energy": "O 74%, S 26%", "motion": "bends SO₄ groups"}, {"frequency_cm-1": 607, "symmetry": "E (⊥ c)", "relative_intensity": 0, "raman_active": true, "kinetic_energy": "O 57%, S 42%", "motion": "bends SO₄ groups"}, {"frequency_cm-1": 618, "symmetry": "A2", "relative_intensity": null, "raman_active": false, "kinetic_energy": "O 62%, S 38%", "motion": "bends SO₄ groups"}, {"frequency_cm-1": 620, "symmetry": "A1 (∥ c)", "relative_intensity": 0, "raman_active": true, "kinetic_energy": "O 63%, S 32%", "motion": "bends SO₄ groups"}, {"frequency_cm-1": 622, "symmetry": "E (⊥ c)", "relative_intensity": 0, "raman_active": true, "kinetic_energy": "O 63%, S 33%", "motion": "bends SO₄ groups"}, {"frequency_cm-1": 648, "symmetry": "E (⊥ c)", "relative_intensity": 0, "raman_active": true, "kinetic_energy": "O 69%, S 30%", "motion": "bends SO₄ groups"}, {"frequency_cm-1": 649, "symmetry": "A1 (∥ c)", "relative_intensity": 3, "raman_active": true, "kinetic_energy": "O 66%, S 34%", "motion": "bends SO₄ groups"}, {"frequency_cm-1": 662, "symmetry": "E (⊥ c)", "relative_intensity": 0, "raman_active": true, "kinetic_energy": "O 70%, S 27%", "motion": "bends SO₄ groups"}, {"frequency_cm-1": 668, "symmetry": "A2", "relative_intensity": null, "raman_active": false, "kinetic_energy": "O 70%, S 27%", "motion": "bends SO₄ groups"}, {"frequency_cm-1": 950, "symmetry": "E (⊥ c)", "relative_intensity": 8, "raman_active": true, "kinetic_energy": "O 64%, S 36%", "motion": "stretches S–O antisymmetrically"}, {"frequency_cm-1": 955, "symmetry": "E (⊥ c)", "relative_intensity": 100, "raman_active": true, "kinetic_energy": "O 58%, S 41%", "motion": "stretches S–O antisymmetrically"}, {"frequency_cm-1": 959, "symmetry": "A1 (∥ c)", "relative_intensity": 55, "raman_active": true, "kinetic_energy": "O 58%, S 41%", "motion": "stretches S–O antisymmetrically"}, {"frequency_cm-1": 1017, "symmetry": "E (⊥ c)", "relative_intensity": 16, "raman_active": true, "kinetic_energy": "O 86%", "motion": "stretches S–O"}, {"frequency_cm-1": 1029, "symmetry": "A2", "relative_intensity": null, "raman_active": false, "kinetic_energy": "O 89%", "motion": "stretches S–O"}, {"frequency_cm-1": 1036, "symmetry": "E (⊥ c)", "relative_intensity": 2, "raman_active": true, "kinetic_energy": "O 89%", "motion": "stretches S–O"}, {"frequency_cm-1": 1085, "symmetry": "A1 (∥ c)", "relative_intensity": 0, "raman_active": true, "kinetic_energy": "O 99%", "motion": "stretches S–O symmetrically"}, {"frequency_cm-1": 1155, "symmetry": "E (⊥ c)", "relative_intensity": 0, "raman_active": true, "kinetic_energy": "O 73%, S 27%", "motion": "stretches S–O"}, {"frequency_cm-1": 1173, "symmetry": "E (⊥ c)", "relative_intensity": 21, "raman_active": true, "kinetic_energy": "O 70%, S 30%", "motion": "stretches S–O antisymmetrically"}, {"frequency_cm-1": 1180, "symmetry": "A2", "relative_intensity": null, "raman_active": false, "kinetic_energy": "O 70%, S 29%", "motion": "stretches S–O antisymmetrically"}, {"frequency_cm-1": 1195, "symmetry": "A2", "relative_intensity": null, "raman_active": false, "kinetic_energy": "O 65%, S 35%", "motion": "stretches S–O antisymmetrically"}, {"frequency_cm-1": 1241, "symmetry": "E (⊥ c)", "relative_intensity": 0, "raman_active": true, "kinetic_energy": "O 56%, S 44%", "motion": "stretches S–O antisymmetrically"}, {"frequency_cm-1": 1246, "symmetry": "A1 (∥ c)", "relative_intensity": 25, "raman_active": true, "kinetic_energy": "O 62%, S 38%", "motion": "stretches S–O antisymmetrically"}, {"frequency_cm-1": 1273, "symmetry": "E (⊥ c)", "relative_intensity": 40, "raman_active": true, "kinetic_energy": "O 56%, S 43%", "motion": "stretches S–O antisymmetrically"}, {"frequency_cm-1": 1285, "symmetry": "A1 (∥ c)", "relative_intensity": 4, "raman_active": true, "kinetic_energy": "O 60%, S 40%", "motion": "stretches S–O antisymmetrically"}, {"frequency_cm-1": 1361, "symmetry": "A2", "relative_intensity": null, "raman_active": false, "kinetic_energy": "O 58%, S 42%", "motion": "stretches S–O antisymmetrically"}]}}, "ground_state": {"method": "r²SCAN", "program": "dft", "energy_above_hull_meV_per_atom": 0, "magnetic_order": "none"}, "notes_on_the_results": {"notes": ["No line or strength counts as a value, since the structure is unstable.", "The Born charges, as means over directions and each element's atoms, are 2.70 for Zn, 5.86 for Zr, 4.21 for S and −1.77 for O. A line's dipole needn't follow from the mean Born charges, since their principal values run from 3.34 to 5.41 for S and from −4.58 to −0.80 for O.", "An imaginary frequency means that in r²SCAN the crystal would distort along that vibration. Moving the atoms along the vibration at 53i cm⁻¹ would lower the space group to R3."]}, "run_times": {"this_property": ["r²SCAN DFPT Γ-point phonons, permittivity and Born charges with their ground state (34 atoms, 25 k-points, further k-points of its own for the field's response): 2.7 min on 16 vCPUs (Intel Xeon)."]}}